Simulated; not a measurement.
{"formula": "Ac2Zn6Si3", "space_group": "P-62m", "property": "optical response and colour of a metal", "method": {"name": "r²SCAN", "program": "dft", "known_error": "In our tests on 21 metals, its reflectance near 633 nm missed the measured one by 4 percentage points in the median, but by 19 to 28 in copper, TiN and AuAl₂, and in an earlier test by 38 in VN."}, "notes": ["The spectrum is that of independent particles, without local fields or spin–orbit coupling. The free electrons' damping isn't calculated, but taken as 0.1 eV. The transitions between bands are smeared by 0.1 eV, and their lifetimes, which would smooth peaks and dips, are left out.", "A reflectance is a flat surface's at normal incidence, and the colour is that of its mirror reflection in daylight. They and ε are means over polarisations. The film is free-standing and has that mean ε, and the sunlight is AM1.5G. The sphere is far smaller than the wavelength, and a value for a range is a mean over photon energy."], "caution": "Some of these results are doubtful; see the notes after them.", "values": {"unscreened_plasma_energy_of_free_electrons_eV": null, "polarisation_of_plasmon_and_onset": "none, as they are those of the mean ε", "lowest_plasmon_eV": null, "interband_onset_eV": null, "reflectance_percent": {"450 nm": 60, "550 nm": 59, "633 nm": 57, "650 nm": 56}, "permittivity_at_633_nm": {"ε1": 14, "ε2": 33}, "interband_ε2": {"0.5 eV": 20, "0.75 eV": 27, "1 eV": 30, "1.25 eV": 28, "1.5 eV": 34, "2 eV": 34, "3 eV": 25, "5 eV": 7.1}, "colour_CIELAB": {"L*": 81, "a*": -1, "b*": -2, "C*": 2}, "sunlight_absorbed_by_an_opaque_piece_percent": 42, "daylight_through_a_10_nm_film_percent": 13, "width_of_hyperbolic_range_eV": 0.0, "absorption_of_a_small_sphere_in_water_um2_per_um3": {"400 to 700 nm": 8.3, "700 to 1350 nm": 2.8}, "mean_interband_ε2_from_800_to_2500_nm": 28}, "structure": {"cell": {"a": 7.706, "c": 4.208}, "sites": [["Ac", "2c", "1/3", "2/3", 0], ["Zn", "3f", 0.1867, 0, 0], ["Zn", "3g", 0.7033, 0, 0.5], ["Si", "3g", 0.3636, 0, 0.5]], "relaxed_in": "r²SCAN", "starting_structure": "a calculated one from the Open Quantum Materials Database"}, "ground_state": {"method": "r²SCAN", "program": "dft", "energy_above_hull_meV_per_atom": 12, "magnetic_order": "none"}, "notes_on_the_results": {"notes": ["In this method it is a semimetal, whose few free carriers depend on how the Fermi level is smeared. Their plasma energy comes out about 1.3 eV (1.2 across c and 1.6 along c), which is too rough to count as a value, and the plasmon gets none either.", "Up to 8 eV, the mean ε₂ of the transitions between bands has a local peak of 34 at 2.0 eV. It is already over 1 at 0.3 eV, the lowest energy that is looked at, so no onset is given.", "At 633 nm, by axis, ε is 17 + 27i across c and 8.9 + 47i along c. Depending on the polarisation, it reflects 54% across c and 64% along c, a contrast of 11 points by the unrounded values.", "The absorption of a small sphere of it in water has no strong, clear peak between 0.5 and 5 eV, but rises to 62 μm² per μm³ by 5 eV. The sphere's plasmon needs ε₁ near −3.5 and a small ε₂.", "From 2.07 eV to 2.63 eV, ε₁ is negative for one polarisation and positive for another. But to count as hyperbolic it has to be larger in size than ε₂ in both, and no such range is 0.05 eV wide. Within that stretch it comes nearest at 2.46 eV, where ε is 6.3 + 34i across c and −5.1 + 28i along c."]}, "run_times": {"this_property": ["r²SCAN single point with independent-particle optics (11 atoms, 360 k-points, 87 empty bands, k·p interpolation between the k-points): 9.5 min on 16 vCPUs (AMD EPYC)."]}}